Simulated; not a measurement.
{"title": "The residual resistivity of amorphous Ta60C15N25", "composition, at.%": {"Ta": 60.0, "C": 15.0, "N": 25.0}, "series": ["The residual resistivity of amorphous Ta–C–N with Ta:C about 4:1", "The residual resistivity of amorphous Ta–C–N with about 25 at.% N"], "method": "The Kubo–Greenwood formula, summed by our own script on the levels and velocities of plane-wave PAW DFT in VASP 6.6.1, in r²SCAN, PBEsol and LDA, all on structures that PBEsol relaxed at 520 eV on 2×2×2 k-points. Each method has one self-consistent run on each cell, on 8 other inequivalent k-points, at 400 eV, with a Gaussian smearing of 0.1 eV and the PBE PAW datasets C, N and Ta. The runs have no spin, and no moments were tried. A periodic cell conducts perfectly by itself, so each one's conductivity, as a mean over directions, was summed with an added scattering rate η of 0.1 to 0.5 eV (a Lorentzian's half width), and fitted to 1/(ρ + aη) + cη. The result is the cells' mean ρ, and the extrapolation is our own. The atoms are at rest, so it leaves out phonons, as well as grain boundaries, surfaces, spin–orbit coupling and localisation beyond the cell.", "structures found by": "Three glasses of 140 atoms in a cube were quenched on the learned potential PET-MAD-XS, which has no spin, with every mass set to 40 u. Each random packing was held at 4200 K for 4 ps, cooled to 1260 K at a fixed volume, in 5 or 20 ps, and then further at zero pressure. The learned potential PET-MAD relaxed its atoms, and PBEsol then relaxed those and its volume. That is a far faster quench than any real one, and a deposited film may be less dense, differently ordered, partly crystalline or of several phases.", "our tests": "We haven't tested the size of the glass's cell, or the speed of its quench.", "lab check": "This method missed its lab check on glasses. r²SCAN (or PBEsol, for one with moments) was off by a factor of 1.5 on average, where our limit for passing is 1.35, against the measured resistivities of 14 amorphous alloys of transition metals with Si, Al or N. It was too low for 12 of them, and sevenfold too low for the richest in Si. It also put two of Ti with Si in the wrong order, among three pairs that differ only in composition. All were of two elements, only one had N, and none had Cu, Ru, Rh, Ir, B, C, O or two transition metals.", "results": {"r²SCAN": {"the residual resistivity, in µΩ·cm": 229, "the same from each cell alone, µΩ·cm": [239, 202, 247], "the same from η of 0.2 to 0.6 eV, µΩ·cm": 226, "states at the Fermi level, per eV and atom": 0.37}, "PBEsol": {"the residual resistivity, in µΩ·cm": 215, "the same from each cell alone, µΩ·cm": [223, 191, 232], "the same from η of 0.2 to 0.6 eV, µΩ·cm": 212, "states at the Fermi level, per eV and atom": 0.41}, "LDA": {"the residual resistivity, in µΩ·cm": 213, "the same from each cell alone, µΩ·cm": [221, 189, 229], "the same from η of 0.2 to 0.6 eV, µΩ·cm": 210, "states at the Fermi level, per eV and atom": 0.41}}, "the methods' range, as % of their mean": 7, "each element's rough share of the states at the Fermi level within the atoms' spheres, in r²SCAN, %": {"Ta": 92, "C": 3, "N": 5}, "the relaxed cells, in PBEsol": {"density, g/cm³": 14.4, "shortest and typical distance from an atom of the first element to the nearest of the second, Å": {"C–C": [2.55, 3.09], "C–N": [2.5, 2.87], "C–Ta": [2.01, 2.12], "N–N": [2.45, 2.72], "N–Ta": [1.97, 2.06], "Ta–Ta": [2.61, 2.8]}}, "the first cell": {"vectors, Å": [[12.248, 0.0, 0.0], [0.0, 12.248, 0.0], [0.0, 0.0, 12.248]], "atoms, Å": [["C", 11.42, 1.92, 0.46], ["C", 9.98, 10.52, 7.91], ["C", 6.61, 5.35, 0.66], ["C", 0.12, 1.38, 4.46], ["C", 4.1, 2.3, 3.19], ["C", 11.21, 11.07, 11.37], ["C", 6.15, 6.81, 10.21], ["C", 11.67, 7.86, 10.08], ["C", 3.69, 4.93, 5.89], ["C", 3.07, 6.07, 2.51], ["C", 8.92, 0.91, 11.04], ["C", 6.7, 2.67, 7.47], ["C", 2.81, 11.78, 4.15], ["C", 2.07, 8.12, 4.21], ["C", 11.49, 4.84, 11.29], ["C", 11.93, 5.45, 4.51], ["C", 12.15, 9.7, 5.94], ["C", 3.03, 1.89, 7.04], ["C", 11.45, 6.07, 1.48], ["C", 4.06, 10.27, 10.34], ["C", 6.38, 2.18, 1.05], ["N", 6.23, 4.68, 4.18], ["N", 6.71, 8.39, 0.75], ["N", 5.27, 8.41, 4.53], ["N", 6.09, 9.99, 8.1], ["N", 8.21, 11.82, 1.29], ["N", 4.34, 11.57, 0.73], ["N", 5.66, 1.44, 9.72], ["N", 8.74, 10.26, 3.82], ["N", 8.15, 2.2, 3.89], ["N", 1.16, 3.2, 8.49], ["N", 9.04, 8.36, 9.57], ["N", 1.88, 6.14, 10.82], ["N", 1.43, 11.71, 9.67], ["N", 3.69, 10.18, 6.61], ["N", 6.71, 12.03, 5.04], ["N", 1.37, 6.88, 6.88], ["N", 1.34, 9.33, 8.35], ["N", 9.82, 8.22, 6.14], ["N", 0.51, 8.26, 1.71], ["N", 7.13, 7.53, 6.65], ["N", 8.49, 5.73, 8.71], ["N", 2.22, 10.02, 0.55], ["N", 3.35, 7.61, 9.31], ["N", 9.15, 7.9, 0.4], ["N", 4.2, 8.47, 0.77], ["N", 10.19, 0.56, 2.68], ["N", 8.4, 6.19, 3.72], ["N", 4.85, 5.07, 8.24], ["N", 6.71, 9.86, 10.47], ["N", 9.27, 2.86, 6.2], ["N", 9.09, 0.08, 5.61], ["N", 9.8, 3.36, 9.34], ["N", 10.97, 6.22, 7.45], ["N", 10.7, 0.71, 7.91], ["N", 1.71, 3.94, 0.38], ["Ta", 5.61, 11.33, 6.62], ["Ta", 12.11, 11.29, 7.6], ["Ta", 0.43, 9.94, 10.14], ["Ta", 11.99, 4.06, 1.0], ["Ta", 5.17, 8.58, 9.44], ["Ta", 10.78, 4.35, 6.05], ["Ta", 1.64, 5.11, 5.46], ["Ta", 8.43, 3.76, 7.91], ["Ta", 2.94, 12.19, 6.25], ["Ta", 2.96, 8.6, 11.3], ["Ta", 5.0, 1.45, 7.71], ["Ta", 6.22, 11.85, 1.63], ["Ta", 5.87, 3.53, 9.26], ["Ta", 5.46, 8.4, 2.43], ["Ta", 3.98, 5.77, 10.09], ["Ta", 7.81, 6.78, 1.76], ["Ta", 3.64, 9.87, 4.45], ["Ta", 8.27, 0.11, 3.56], ["Ta", 1.27, 7.3, 9.19], ["Ta", 2.17, 1.42, 3.64], ["Ta", 2.02, 1.26, 8.87], ["Ta", 5.38, 9.95, 12.11], ["Ta", 4.92, 0.36, 4.05], ["Ta", 3.18, 3.8, 7.97], ["Ta", 11.7, 7.2, 5.72], ["Ta", 10.7, 1.22, 5.94], ["Ta", 9.82, 2.58, 2.57], ["Ta", 5.14, 3.89, 0.09], ["Ta", 1.78, 1.88, 0.36], ["Ta", 10.69, 8.09, 1.77], ["Ta", 7.5, 5.18, 10.68], ["Ta", 10.59, 10.8, 2.97], ["Ta", 2.88, 10.64, 8.59], ["Ta", 6.72, 6.75, 4.72], ["Ta", 9.97, 2.75, 11.35], ["Ta", 5.76, 4.33, 6.28], ["Ta", 2.6, 3.84, 2.35], ["Ta", 6.97, 1.73, 11.31], ["Ta", 3.85, 2.12, 10.62], ["Ta", 10.09, 0.11, 0.53], ["Ta", 10.06, 10.33, 5.77], ["Ta", 0.32, 9.13, 3.8], ["Ta", 0.52, 5.06, 7.81], ["Ta", 8.91, 6.46, 6.75], ["Ta", 0.32, 7.12, 11.98], ["Ta", 2.74, 11.32, 2.08], ["Ta", 2.86, 11.62, 11.44], ["Ta", 10.26, 9.11, 11.26], ["Ta", 8.27, 4.17, 4.66], ["Ta", 2.54, 8.36, 1.97], ["Ta", 3.72, 6.89, 4.41], ["Ta", 1.04, 2.36, 6.32], ["Ta", 6.7, 10.06, 4.26], ["Ta", 6.52, 6.29, 8.2], ["Ta", 9.18, 8.21, 4.07], ["Ta", 9.87, 5.88, 0.02], ["Ta", 5.38, 6.92, 12.2], ["Ta", 5.36, 8.58, 6.6], ["Ta", 10.1, 11.93, 9.64], ["Ta", 0.02, 3.39, 3.8], ["Ta", 0.85, 6.34, 2.92], ["Ta", 10.6, 8.46, 8.27], ["Ta", 3.72, 2.9, 5.25], ["Ta", 12.22, 0.83, 2.16], ["Ta", 1.12, 4.17, 10.53], ["Ta", 7.57, 1.57, 5.89], ["Ta", 6.22, 2.75, 3.09], ["Ta", 4.25, 1.39, 1.23], ["Ta", 10.22, 5.5, 3.14], ["Ta", 5.2, 5.43, 2.45], ["Ta", 3.5, 6.56, 7.34], ["Ta", 8.17, 9.68, 1.59], ["Ta", 7.7, 8.16, 11.12], ["Ta", 1.87, 8.96, 6.39], ["Ta", 7.98, 3.81, 0.97], ["Ta", 11.5, 2.37, 8.71], ["Ta", 0.17, 10.3, 0.8], ["Ta", 5.63, 11.59, 9.65], ["Ta", 8.15, 9.99, 8.8], ["Ta", 2.78, 5.7, 0.41], ["Ta", 7.87, 11.31, 11.42], ["Ta", 0.13, 0.62, 10.95], ["Ta", 0.61, 11.59, 4.9], ["Ta", 10.54, 5.34, 9.4]]}, "notes_on_the_results": {"doubts": ["A glass began to crystallise in its first quench, and was cooled again faster."]}, "run_times": ["melting and quenching, on the learned potential PET-MAD-XS, 3 runs (140 atoms): 1,683 to 2,003 s each on 4 vCPUs (AMD EPYC).", "relaxations with the learned potential PET-MAD, and not DFT, 3 runs (140 atoms): 18 to 26 s each on 4 vCPUs (AMD EPYC).", "PBEsol relaxation, in VASP, 5 runs (140 atoms): 302 to 2,160 s each on 32 vCPUs (AMD EPYC, Intel Xeon).", "r²SCAN single point with optical matrix elements, in VASP, 3 runs (140 atoms): 479 to 876 s each on 32 vCPUs (AMD EPYC, Intel Xeon).", "PBEsol single point with optical matrix elements, in VASP, 3 runs (140 atoms): 518 to 684 s each on 32 vCPUs (AMD EPYC).", "LDA single point with optical matrix elements, in VASP, 3 runs (140 atoms): 336 to 622 s each on 32 vCPUs (AMD EPYC, Intel Xeon)."]}